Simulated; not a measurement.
{"formula": "Rb3FeS3", "space_group": "P2_1/c", "property": "magnetic ground state among collinear orders", "method": {"name": "r²SCAN+rVV10", "program": "dft", "known_error": "On insulators without a U in our tests, it told rightly whether a magnet has a net moment or is an antiferromagnet in 124 of 135, missed measured ordered moments by 0.4 μB on average, and gave an order to 9 of 22 that really have none. Its competing phases and elements may have used one too. Put on one zero, their energies agreed within 0.13 meV per atom in nine of ten, but about one magnetic run in fifty ended in another state."}, "notes": ["The moments are spins alone, and a site's is that within a sphere whose radius is about 0.4 of its atom's shortest bond.", "A label such as S1 counts that element's sites, in the structure's order.", "Without a U, the gap in r²SCAN+rVV10 of a compound with moments on an open d shell can be several times too narrow."], "caution": "Some of these results are doubtful; see the notes after them.", "structure": {"cell": {"a": 7.924, "b": 12.754, "c": 10.262, "beta": 127.07}, "sites": [["Rb", "4e", 0.1121, 0.1349, 0.4853], ["Rb", "4e", 0.1441, 0.0758, 0.8886], ["Rb", "4e", 0.3725, 0.6874, 0.578], ["Fe", "4e", 0.4379, 0.0557, 0.3491], ["S", "4e", 0.1509, 0.1602, 0.196], ["S", "4e", 0.3603, 0.6096, 0.883], ["S", "4e", 0.3815, 0.5531, 0.2553]], "relaxed_in": "r²SCAN+rVV10", "starting_structure": "a calculated one from the Materials Project"}, "values": {"magnetic_order": "antiferromagnetic", "kind_of_order_is_decided_in_this_method": true, "net_moment_μB_per_formula_unit": 0.0, "site_moments_μB": {"Fe": [3.5, -3.5], "S1": [0.15, -0.15], "S3": [0.15, -0.15]}, "list_of_orders": [{"order": "spins opposed in all of the Fe–Fe pairs at 3.18 Å, none at 6.41 Å and none at 6.90 Å", "energy_meV_per_magnetic_atom": -152}, {"order": "the ground state's order (spins opposed in all of the Fe–Fe pairs at 3.18 Å, none at 6.41 Å and all at 6.90 Å)", "energy_meV_per_magnetic_atom": -152}, {"order": "spins opposed in all of the Fe–Fe pairs at 3.18 Å, all at 6.41 Å and all at 6.90 Å", "energy_meV_per_magnetic_atom": -151}, {"order": "spins opposed in all of the Fe–Fe pairs at 3.18 Å, all at 6.41 Å and none at 6.90 Å", "energy_meV_per_magnetic_atom": -149}, {"order": "parallel spins", "energy_meV_per_magnetic_atom": 0}]}, "ground_state": {"method": "r²SCAN+rVV10", "program": "dft", "energy_above_hull_meV_per_atom": 0}, "notes_on_the_results": {"notes": ["By their coarse meshes of k-points, the list's energies can be several meV off.", "Spins are opposed in all of the Fe–Fe pairs at 2.98 Å.", "This is the lowest state found from 14 collinear starts. The list's distances and energies, per Fe, are from rougher runs with fewer k-points, on the structure relaxed from parallel spins. With the two compared states relaxed and with the full k-points, this state lies 180 meV per Fe below parallel spins. The order that is lowest in the list has no final run to set against this one, so the pattern of the opposed spins is in doubt. The list leaves out further states, from −149 up."]}}